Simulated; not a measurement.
{"formula": "Bi3Sb", "space_group": "Pmm2", "property": "Mössbauer parameters", "of": {"nucleus": "121Sb"}, "method": {"name": "r²SCAN+rVV10", "program": "dft", "known_error": "In our tests its isomer shifts missed 16 measured ones by 0.5 mm/s on average, and its quadrupole couplings missed 83 measured ones of various elements, three of them Sb's, by 10% in the median."}, "notes": ["The parameters are for atoms at rest. Velocities are for the γ ray of 37.13 keV. The coupling is eQVzz, for the ground level's tabulated quadrupole moment Q of −543 mb (Stone, IAEA, INDC(NDS)-0833, 2021).", "The isomer shift is against InSb, from the density at the nucleus by a straight line that is fitted to the measured shifts of 16 sites. In our tests that line put InSb itself at +0.47 mm/s, and not at zero. How well it ranks similar crystals hasn't been tested.", "Spin–orbit coupling is left out, which can move the gradients at and beside Bi and Sb. In our tests it moved some heavy elements' by next to nothing, and Bi's in Bi₂Se₃ by over half."], "structure": {"cell": {"a": 4.44, "b": 6.392, "c": 4.836}, "sites": [["Bi", "1a", 0, 0, 0], ["Bi", "1b", 0, 0.5, 0.0867], ["Bi", "1c", 0.5, 0, 0.5739], ["Sb", "1d", 0.5, 0.5, 0.4958]], "relaxed_in": "r²SCAN+rVV10", "starting_structure": "a calculated one from the Alexandria database"}, "values": {"sites": {"Sb": {"isomer_shift_mm_per_s": -2.17, "quadrupole_coupling_mm_per_s": -1.95, "Vzz_1e21_V_per_m2": 4.46, "asymmetry": 0.54, "Vzz_axis": "along a"}}}, "ground_state": {"method": "r²SCAN+rVV10", "program": "dft", "energy_above_hull_meV_per_atom": 13, "magnetic_order": "none"}, "notes_on_the_results": {"notes": ["By Löwdin's projections, Sb's valence shell holds 1.79 s and 3.31 p electrons, of which the p orbital along the axis of Vzz holds 1.05 electrons, and the two across it 1.13 each on average. These counts move charge from anions to cations, so they compare only between sites with like neighbours, and to about 0.03 electron. In our tests an imbalance of under 0.2 electron followed the gradient poorly. In a few test crystals an s electron was worth about −19 mm/s of shift, and a p electron +1."]}, "run_times": {"this_property": ["r²SCAN+rVV10 single point with electric field gradients, 2 runs (4 atoms): 22 s (2,808 k-points) and 39 s (7,344 k-points) on 16 vCPUs (Intel Xeon).", "r²SCAN+rVV10 single point (4 atoms, 1,540 k-points): 10 s on 16 vCPUs (AMD EPYC).", "Together these used 19 vCPU-minutes."]}}